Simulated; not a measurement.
{"formula": "TiSnO4", "space_group": "I4_1md", "property": "infrared spectrum", "method": {"name": "r²SCAN, from the harmonic vibrations at Γ and the Born charges", "program": "dft", "known_error": "In our tests of r²SCAN on 200 measured infrared and Raman lines of 41 crystals, half of the frequencies were within 1.6% and nine in ten within 7%, soft ones worst, but no intensity was compared with a measurement."}, "notes": ["By symmetry, the optical modes are 6B1 + 2B2, seen in Raman spectra alone; 5A1 + 9E, seen in both Raman and infrared spectra; and 2A2, seen in neither.", "Only a few kinds of bond are examined in naming a mode's motion, so it may also stretch others.", "The lines are at their harmonic, transverse frequencies. Stability away from Γ wasn't calculated. Intensities are areas, averaged over directions and for a mole of the formula as it's written. A relative one has the largest as 100, and is null where symmetry forbids the line. Brackets give the direction of the field that is absorbed. Only the main shares of the kinetic energy are given.", "The values leave out spin–orbit coupling.", "The remaining notes are on the crystal's structure and ground state.", "The gap in r²SCAN is typically 20 to 30% too narrow, by our tests."], "caution": "Some of these results are doubtful; see the notes after them.", "structure": {"cell": {"a": 6.618, "c": 6.177}, "sites": [["Ti", "4a", 0, 0, 0], ["Sn", "4a", 0, 0, 0.4978], ["O", "8b", 0, 0.1932, 0.7589], ["O", "8b", 0, 0.1965, 0.2363]], "relaxed_in": "r²SCAN", "starting_structure": "a calculated one from the Alexandria database"}, "values": {"infrared_active_lines": 14, "strongest_line_cm-1": 335, "its_intensity_km_per_mol": 2493, "total_intensity_km_per_mol": 9288, "highest_polar_longitudinal_frequency_cm-1": 771, "lines": [{"frequency_cm-1": 79, "symmetry": "E (⊥ c)", "relative_intensity": 58, "raman_active": true, "kinetic_energy": "Ti 57%, Sn 33%"}, {"frequency_cm-1": 136, "symmetry": "B2", "relative_intensity": null, "raman_active": true, "kinetic_energy": "O 100%"}, {"frequency_cm-1": 147, "symmetry": "B1", "relative_intensity": null, "raman_active": true, "kinetic_energy": "Sn 70%, Ti 23%"}, {"frequency_cm-1": 148, "symmetry": "E (⊥ c)", "relative_intensity": 91, "raman_active": true, "kinetic_energy": "O 61%, Ti 25%", "motion": "stretches Ti–O"}, {"frequency_cm-1": 235, "symmetry": "E (⊥ c)", "relative_intensity": 5, "raman_active": true, "kinetic_energy": "Sn 59%, O 23%, Ti 18%"}, {"frequency_cm-1": 255, "symmetry": "E (⊥ c)", "relative_intensity": 14, "raman_active": true, "kinetic_energy": "O 84%, Sn 16%"}, {"frequency_cm-1": 270, "symmetry": "B2", "relative_intensity": null, "raman_active": true, "kinetic_energy": "O 100%"}, {"frequency_cm-1": 274, "symmetry": "A2", "relative_intensity": null, "raman_active": false, "kinetic_energy": "O 100%"}, {"frequency_cm-1": 335, "symmetry": "A1 (∥ c)", "relative_intensity": 100, "raman_active": true, "kinetic_energy": "O 73%, Sn 26%", "motion": "stretches Ti–O and Sn–O"}, {"frequency_cm-1": 344, "symmetry": "E (⊥ c)", "relative_intensity": 1, "raman_active": true, "kinetic_energy": "Ti 61%, O 26%"}, {"frequency_cm-1": 385, "symmetry": "A1 (∥ c)", "relative_intensity": 29, "raman_active": true, "kinetic_energy": "Ti 77%, Sn 17%", "motion": "stretches Ti–O"}, {"frequency_cm-1": 385, "symmetry": "B1", "relative_intensity": null, "raman_active": true, "kinetic_energy": "Ti 74%, Sn 24%"}, {"frequency_cm-1": 410, "symmetry": "A2", "relative_intensity": null, "raman_active": false, "kinetic_energy": "O 100%"}, {"frequency_cm-1": 438, "symmetry": "E (⊥ c)", "relative_intensity": 0, "raman_active": true, "kinetic_energy": "O 99%"}, {"frequency_cm-1": 457, "symmetry": "E (⊥ c)", "relative_intensity": 28, "raman_active": true, "kinetic_energy": "O 79%, Ti 15%", "motion": "stretches Ti–O"}, {"frequency_cm-1": 460, "symmetry": "B1", "relative_intensity": null, "raman_active": true, "kinetic_energy": "O 99%", "motion": "stretches Ti–O"}, {"frequency_cm-1": 493, "symmetry": "A1 (∥ c)", "relative_intensity": 3, "raman_active": true, "kinetic_energy": "O 96%", "motion": "stretches Sn–O and Ti–O"}, {"frequency_cm-1": 507, "symmetry": "B1", "relative_intensity": null, "raman_active": true, "kinetic_energy": "O 94%", "motion": "stretches Sn–O"}, {"frequency_cm-1": 515, "symmetry": "E (⊥ c)", "relative_intensity": 0, "raman_active": true, "kinetic_energy": "O 98%", "motion": "stretches Sn–O and Ti–O"}, {"frequency_cm-1": 589, "symmetry": "A1 (∥ c)", "relative_intensity": 0, "raman_active": true, "kinetic_energy": "O 100%", "motion": "stretches Sn–O"}, {"frequency_cm-1": 606, "symmetry": "E (⊥ c)", "relative_intensity": 40, "raman_active": true, "kinetic_energy": "O 94%", "motion": "stretches Sn–O"}, {"frequency_cm-1": 705, "symmetry": "B1", "relative_intensity": null, "raman_active": true, "kinetic_energy": "O 98%", "motion": "stretches Sn–O and Ti–O"}, {"frequency_cm-1": 707, "symmetry": "A1 (∥ c)", "relative_intensity": 1, "raman_active": true, "kinetic_energy": "O 98%", "motion": "stretches Sn–O and Ti–O"}, {"frequency_cm-1": 780, "symmetry": "B1", "relative_intensity": null, "raman_active": true, "kinetic_energy": "O 100%", "motion": "stretches Sn–O and Ti–O"}]}, "ground_state": {"method": "r²SCAN", "program": "dft", "energy_above_hull_meV_per_atom": 49, "magnetic_order": "none"}, "notes_on_the_results": {"notes": ["The second strongest line, at 148 cm⁻¹, is 91% as strong as the strongest, so a small error could make them change places.", "The Born charges, as means over directions and each element's atoms, are 6.21 for Ti, 4.57 for Sn and −2.70 for O. A line's dipole needn't follow from the mean Born charges, since their principal values run from 3.44 to 5.30 for Sn and from −4.73 to −1.37 for O.", "The remaining notes are on the crystal's structure and ground state.", "Another structure of this formula, one from the Materials Project in space group Cmmm, lies 24 meV per atom below the crystal."]}, "run_times": {"this_property": ["r²SCAN DFPT Γ-point phonons, permittivity and Born charges with their ground state (12 atoms, 5×5×5 k-mesh, further k-points of its own for the field's response): 26 s on 16 vCPUs (AMD EPYC).", "r²SCAN DFPT Γ-point phonons with their ground state (12 atoms, 8×8×8 k-mesh): 53 s on 16 vCPUs (AMD EPYC).", "Together these used 21 vCPU-minutes."]}}